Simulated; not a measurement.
{"formula": "CaNiAs", "space_group": "P6_3/mmc", "property": "magnetic ground state among collinear orders", "method": {"name": "r²SCAN", "program": "dft", "known_error": "On metals of V to Ni other than oxides and halides in our tests, it told rightly whether a magnet has a net moment or is an antiferromagnet in 82 of 96, made strong magnets' net moments 14% too large on average, and gave moments to 13 of 22 that have no magnetic order. Its competing phases and elements may have used any of our builds. Put on one zero, their energies agreed within 0.13 meV per atom in nine of ten, but about one magnetic run in fifty ended in another state."}, "notes": ["The moments are spins alone, and a site's is that within a sphere whose radius is about 0.4 of its atom's shortest bond.", "Moments that are too large can reverse the polarisation's sign, as they do in iron.", "In our tests r²SCAN made most magnetic metals' net moments too large, a few by over half. A weak moment can be several times too large, and even a large one may not be real."], "caution": "Some of these results are doubtful; see the notes after them.", "values": {"magnetic_order": "ferromagnetic", "kind_of_order_is_decided_in_this_method": false, "net_moment_μB_per_formula_unit": 0.22, "magnetisation_T": 0.043, "site_moments_μB": {"Ni": 0.17}, "spin_polarisation_at_fermi_level_percent": -31, "list_of_orders": [{"order": "parallel spins", "energy_meV_per_magnetic_atom": 0}, {"order": "spins opposed in half of the Ni–Ni pairs at 4.78 Å", "energy_meV_per_magnetic_atom": 3.8}, {"order": "spins opposed in all of the Ni–Ni pairs at 4.78 Å", "energy_meV_per_magnetic_atom": 9.5}, {"order": "no moments", "energy_meV_per_magnetic_atom": 11.4}]}, "structure": {"cell": {"a": 3.984, "c": 8.423}, "sites": [["Ca", "2a", 0, 0, 0], ["Ni", "2c", "1/3", "2/3", 0.25], ["As", "2d", "1/3", "2/3", 0.75]], "relaxed_in": "r²SCAN", "starting_structure": "a calculated one from the Alexandria database"}, "ground_state": {"method": "r²SCAN", "program": "dft", "energy_above_hull_meV_per_atom": 0}, "notes_on_the_results": {"notes": ["By their coarse meshes of k-points, the list's energies can be several meV off.", "The polarisation is averaged over about 0.1 eV, and is negative since it favours the minority spin.", "The magnetic order is undecided, since the lowest states are too close to rank with confidence. The values are for one of them. DFT often gives a metal weak moments that the real one lacks, so this one's may not be real.", "This is the lowest state found from eight collinear starts. The list's distances and energies, per Ni, are from rougher runs with fewer k-points, on the structure relaxed from parallel spins. With the two compared states relaxed and with the full k-points, the best other state, which has no moments, lies 2.1 meV per Ni higher."]}}